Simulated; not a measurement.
{"formula": "Sr2V(BO3)2", "space_group": "R-3m", "property": "Bader charges", "method": {"name": "r²SCAN+U (U = 1 eV on V), with Bader's analysis of the density", "program": "our DFT code", "known_error": "In our tests on over 100 crystals, our DFT code's and VASP's mean charges of an element differed by 0.01 e in the median, and by about 0.3 e at most, in perchlorates, where our DFT code's match a calculation with all the electrons."}, "notes": ["A Bader charge is not an oxidation state: in a salt it's usually smaller, and in an alloy it also counts how the atoms share the space.", "Our own script averages the atoms' charges, and gives any maximum of the density on a bond between two like atoms of a non-metal or metalloid to those atoms.", "The remaining notes are on the crystal's structure and ground state.", "In our tests on oxides, the gap in r²SCAN with a U missed measured ones by 0.5 eV on average, and was about as often too wide as too narrow.", "r²SCAN+U can choose the wrong magnetic order, or give one to a crystal that really has none."], "caution": "The crystal's structure or ground state is in some doubt; see the notes after the results.", "structure": {"cell": {"a": 5.206, "c": 16.4}, "sites": [["Sr", "6c", 0, 0, 0.219], ["V", "3a", 0, 0, 0], ["B", "6c", 0, 0, 0.4166], ["O", "18h", 0.1528, 0.8472, 0.5825]], "relaxed_in": "r²SCAN+U (U = 1 eV on V)", "starting_structure": "a calculated one from the Alexandria database"}, "values": {"mean_charges_e": {"Sr": 1.64, "V": 1.56, "B": 2.4, "O": -1.6}, "mean_basin_volumes_Å3": {"Sr": 16.2, "V": 10.1, "B": 1.5, "O": 13.8}}, "ground_state": {"method": "r²SCAN+U", "program": "our DFT code", "energy_above_hull_meV_per_atom": 12, "magnetic_order": "antiferromagnetic"}, "notes_on_the_results": {"notes": ["The remaining notes are on the crystal's structure and ground state.", "The lowest calculated mixture of competing phases rests on the fitted energy of V, with which that metal's compounds are usually off by 0.1 eV for each of its atoms, and seldom by over 0.3. Alloys and other metal-rich compounds of V are left out in r²SCAN+U, and one of them might lower the mixture."]}, "run_times": {"this_property": ["Our DFT code, r²SCAN+U single point with Bader charges (22 atoms, 160 k-points, spin-polarised): 21 s on 16 vCPUs (AMD EPYC)."]}}